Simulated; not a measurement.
{"molecule": "InF(NH2)2", "what": "The cross section and rate for the ionisation of diamidofluoroindium by electrons, with its polarisability, in the gas", "formula": "H4FInN2", "ligands": {"NH2": "amido"}, "about": "Each species is calculated as one molecule in vacuum, in its lowest form found. Molecules are chosen to fill series, and some have never been made.", "series": ["The ions of MF(NH2)2, in the gas", "The ions of In(NH2)2X, in the gas", "The ions of InFX2, in the gas", "The ions of InF₃₋ₙ(NH2)ₙ, in the gas", "The ions of InF(NH2)ₙ, in the gas"], "method": {"structure": "The lowest form found of the neutral, a singlet, from starts that the learned potential OrbMol-v2 proposed. It was relaxed in ωB97X-D3(BJ), in PySCF.", "cross_section": "The binary-encounter-Bethe (BEB) model of Kim and Rudd (Phys. Rev. A 50, 3954), a formula with no fitted constant, on the binding and kinetic energies of Hartree–Fock orbitals from PySCF 2.15.1. Those are in def2-TZVP. The level with the largest share (74%) of the orbital that ωB97X-D3(BJ)'s ion lacks is moved to ωB97M-V's vertical ionisation energy, as is any that lies above that, and the others keep Hartree–Fock's energies, which are often too deep. The rates depend strongly on those levels, so they're rougher than the peak. It's the total over all the ions that a collision gives, but leaves out excitation followed by autoionisation. Orbitals of like energies are listed together. Atoms beyond Ne have that basis uncontracted, and SBKJC core potentials, after Huo and Kim (Chem. Phys. Lett. 319, 576). Ionisation from those cores is left out.", "on_G₀W₀'s_levels": "The same sum, on ωB97X-D3(BJ)'s orbitals in that basis, with their binding energies from PySCF's G₀W₀ (density-fitted, by analytic continuation), and with no level moved. Each estimates a band of the photoelectron spectrum, without spin–orbit coupling, though beyond about 20 eV a real band often breaks up into satellites. Levels that DFT puts deeper than 40 eV only keep DFT's energies, and are marked so. A level's make-up is Löwdin's, in the free atoms' orbitals.", "dipole_and_polarisability": "ωB97M-V without its VV10 term, in PySCF, with all electrons in x2c-TZVPPall and diffuse functions. The polarisability is the electronic part alone, from the dipole in small static fields."}, "checks_against_measurements": ["On 13 measured peak cross sections of main-group molecules (etchants, CO2 and halides of Si, Ga, Ge and Sn), BEB on Hartree–Fock's levels is off by a mean of 1.54 Å² (20.6%), and it misses the limits that were set beforehand (20% in values, 50% in their differences, and 85% of those with the right sign). Its mean signed error is -9.8%, and its largest is 3.71 Å². Its differences between related molecules are 38% off, and 10 of the 11 that are clearly not zero have the right sign. On those 13, BEB on G₀W₀'s levels is off by 22.7%, and misses the limits too. On 7 more (alcohols, oxides of nitrogen and C2H2), which are too few to judge, the two are off by 12.5% and 20.6%, or 16.1% and 19.5% with a rough value for SiMe4.", "The rates, and the cross sections away from the peak, aren't checked.", "On 240 measured photoelectron bands up to 20 eV, of 50 small closed-shell molecules with no metal (matched in order), G₀W₀ is off by a mean of 0.24 eV (1.6%) and at most 1.0 eV, which passes the limit of 3% that was set beforehand. On 58 measured first bands of closed shells, many with heavy atoms, G₀W₀ is off by a mean of 0.15 eV (1.3%) and at most 0.5 eV, which passes the limit of 3% that was set beforehand. Radicals' aren't checked.", "On 16 measured polarisabilities (of hydrides, halides, three metallocenes and OsO4), ωB97M-V is off by a mean of 0.31 Å³ (3.6%), which passes the limit of 6% that was set beforehand, as do its trends. It had no case like this one, so this counts as unchecked."], "vertical_ionisation_energy_eV": {"ωB97M-V": 9.98, "PBE0-D3(BJ)": 9.52, "r²SCAN-D4": 9.26, "B2GP-PLYP-D3(BJ)": 9.95, "CCSD(T)": 10.01}, "Hartree–Fock_orbitals_[binding_eV,kinetic_eV,electrons]": [[10.9, 42.8, 2, "moved to the ionisation energy"], [11.2, 40.0, 2], [13.7, 49.3, 2], [14.3, 62.4, 2], [15.2, 78.5, 4], [16.5, 55.4, 2], [17.5, 36.3, 4], [27.7, 108.5, 4], [28.3, 122.2, 6], [30.8, 60.6, 4], [40.0, 104.0, 2], [97.7, 89.5, 6], [144.9, 59.6, 2], [422.9, 601.9, 4], [712.8, 1013.4, 2]], "BEB_cross_section_Å²": {"10 eV": 0.00257, "12 eV": 0.3, "15 eV": 0.982, "20 eV": 2.7, "30 eV": 5.44, "50 eV": 8.33, "70 eV": 9.31, "100 eV": 9.53, "200 eV": 8.23, "500 eV": 5.23, "1000 eV": 3.28}, "its_peak": {"eV": 92, "Å²": 9.54}, "BEB_rate_coefficient_for_Maxwellian_electrons_m³_per_s": {"kT = 2 eV": {"value": 1.7e-16, "with_the_methods'_highest_and_lowest_ionisation_energies": [1.6e-16, 2.3e-16]}, "kT = 3 eV": {"value": 1.4e-15, "with_the_methods'_highest_and_lowest_ionisation_energies": [1.4e-15, 1.7e-15]}, "kT = 5 eV": {"value": 9.8e-15, "with_the_methods'_highest_and_lowest_ionisation_energies": [9.8e-15, 1.1e-14]}, "kT = 10 eV": {"value": 5.5e-14, "with_the_methods'_highest_and_lowest_ionisation_energies": [5.5e-14, 5.9e-14]}}, "on_G₀W₀'s_levels": {"G₀W₀_levels_[binding_eV,kinetic_eV,electrons,make-up]": [[10.0, 44.8, 2, "93% N 2p"], [10.3, 42.0, 2, "87% N 2p"], [12.5, 74.1, 2, "64% F 2p, 28% N 2p"], [13.0, 77.3, 4, "78% F 2p"], [13.4, 54.4, 2, "49% N 2p, 33% F 2p"], [15.3, 45.1, 2, "41% N 2p, 27% In 5s"], [16.5, 37.0, 4, "64% N 2p, 32% H 1s"], [24.5, 108.9, 4, "80% In 4d"], [25.1, 120.5, 6, "98% In 4d"], [26.8, 59.5, 4, "54% N 2s, 23% H 1s"], [34.1, 104.7, 2, "90% F 2s"], [85.4, 89.8, 6, "100% In 4p", "DFT's"], [128.5, 60.4, 2, "99% In 4s", "DFT's"], [391.8, 601.5, 4, "100% N 1s", "DFT's"], [671.4, 1012.9, 2, "100% F 1s", "DFT's"]], "BEB_cross_section_Å²": {"10 eV": 0.00243, "12 eV": 0.403, "15 eV": 1.37, "20 eV": 3.43, "30 eV": 6.55, "50 eV": 9.71, "70 eV": 10.7, "100 eV": 10.9, "200 eV": 9.31, "500 eV": 5.87, "1000 eV": 3.67}, "its_peak": {"eV": 90, "Å²": 10.9}, "BEB_rate_coefficient_for_Maxwellian_electrons_m³_per_s": {"kT = 2 eV": 2.2e-16, "kT = 3 eV": 1.9e-15, "kT = 5 eV": 1.2e-14, "kT = 10 eV": 6.7e-14}, "agreement": "Its first level, at 9.98 eV, is within 1% of ωB97M-V's vertical ionisation energy. Its peak is 14% above that on Hartree–Fock's levels, and its rate at kT = 3 eV is 31% above theirs."}, "in_ωB97M-V": {"dipole_moment_D": 3.18, "mean_polarisability_Å³": 7.79}, "atoms_in_ωB97X-D3(BJ)_Å": "In 0.000 0.000 0.000; F 0.471 -1.634 0.979; N 0.870 0.099 -1.797; H 1.038 1.009 -2.200; H 1.684 -0.485 -1.921; N -1.229 1.192 1.031; H -1.742 0.747 1.779; H -1.842 1.808 0.518", "run_times": ["ωB97X-D3(BJ) relaxations of a neutral species, with its vibrations, and its single points in four functionals and with spin–orbit coupling, and its ions at that structure, its Hartree–Fock orbitals and its dipole in small fields, in PySCF (8 atoms): 474 s on 4 vCPUs (AMD EPYC).", "ωB97X-D3(BJ) single points of a neutral and its cation, with the neutral's Hartree–Fock orbitals and G0W0 levels, in PySCF (8 atoms): 52 s on 4 vCPUs (AMD EPYC)."]}